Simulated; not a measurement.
{"formula": "Cr2TiSe6", "space_group": "C2/m", "property": "Bader charges", "method": {"name": "r²SCAN+rVV10, with Bader's analysis of the density", "program": "our DFT code", "known_error": "In our tests on over 100 crystals, our DFT code's and VASP's mean charges of an element differed by 0.01 e in the median, and by about 0.3 e at most, in perchlorates, where our DFT code's match a calculation with all the electrons."}, "notes": ["Sites are numbered by element in the order of the structure's list, and are given only where an element's atoms differ by 0.05 e or more.", "A Bader charge is not an oxidation state: in a salt it's usually smaller, and in an alloy it also counts how the atoms share the space.", "Our own script averages the atoms' charges, and gives any maximum of the density on a bond between two like atoms of a non-metal or metalloid to those atoms.", "Electrons between the atoms, as in an electride, count as an atom's unless the density has a maximum there.", "The remaining notes are on the crystal's structure and ground state.", "Without a U, r²SCAN+rVV10 can turn an insulating sulfide or selenide with moments into a metal, as r²SCAN did GaV₄S₈ in our tests, though most such metals had no gap in HSE06 either.", "r²SCAN+rVV10 can give a metal moments that are too large, or that the real one lacks, and can choose the wrong order."], "values": {"mean_charges_e": {"Cr": 1.2, "Ti": 1.69, "Se": -0.68}, "charges_of_unlike_sites_e": {"Se1": -0.68, "Se2": -0.61, "Se3": -0.76}, "mean_basin_volumes_Å3": {"Cr": 10.1, "Ti": 9.4, "Se": 27.2}}, "structure": {"cell": {"a": 15.9, "b": 3.495, "c": 7.269, "beta": 107.3}, "sites": [["Cr", "4i", 0.3361, 0, 0.678], ["Ti", "2a", 0, 0, 0], ["Se", "4i", 0.1666, 0, 0.0806], ["Se", "4i", 0.1725, 0, 0.5742], ["Se", "4i", 0.4999, 0, 0.7471]], "relaxed_in": "r²SCAN+rVV10", "starting_structure": "a calculated one from the Alexandria database"}, "ground_state": {"method": "r²SCAN+rVV10", "program": "our DFT code", "energy_above_hull_meV_per_atom": 44, "magnetic_order": "ferromagnetic"}, "run_times": {"this_property": ["Our DFT code, r²SCAN+rVV10 single point with Bader charges (9 atoms, 600 k-points, spin-polarised): 64 s on 16 vCPUs (AMD EPYC)."]}}